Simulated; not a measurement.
{"defect": "a vacancy of O", "place": "5.8 Å from the electrode's outer plane at interface 1, in the amorphous Al₂O₃", "stack": "amorphous Al₂O₃ between W(110) electrodes", "series": ["A vacancy of O, in a stack of amorphous Al₂O₃ between W(110) electrodes, by its depth"], "model": "The clean cell has 245 atoms and an area of 114 Å², with sides of 10.4 and 11.0 Å. It repeats the electrode and the oxide with no vacuum, so it's a shorted capacitor with two interfaces, whose outer planes of metal are 18.2 Å apart. The electrode is 5 atomic planes of bcc W(110). It has r²SCAN's lattice. The oxide has its exact formula, with no further oxygen for the electrode. So thin a glass lies partly in layers along the electrodes. The learned potential PET-MAD melted the oxide and cooled it over 19 ps to its bulk's density, with springs that kept the electrode whole and the layers from mixing. r²SCAN took the lowest of 3 such stacks, tried 42 local disturbances on it (none of the last round lowered it by over 0.06 eV), and relaxed its atoms and period. It is one model, and a real interface has many structures. A barrier comes from a straight line through the oxide's inner potentials, extended towards the metal, though in a glass they can bend. ", "method": "Plane-wave PAW DFT, with waves that fade out about a cutoff of 510 eV and end at 561, a shifted 2×2×1 k-mesh and 0.2 eV of Gaussian smearing, extrapolated to none. The meta-GGA r²SCAN and the screened hybrid HSE06 each relaxed all the atoms, and the meta-GGA LAK is a single point on r²SCAN's structures. Each functional's last run had a search for lower electronic states, and a free spin unless a note says otherwise. A hybrid gives the oxide the widest gap of these, and is the least suited to the metal. The learned potential PET-MAD relaxed 17 starts at this site. r²SCAN relaxed 3 of the resulting forms and the unrelaxed site, and then the lowest with its ions moved as for a higher and a lower charge. HSE06 began from r²SCAN's lowest, from any near rival of another charge, from the unrelaxed site, and with those moves if a level lay near the Fermi level. Before r²SCAN's lowest form was chosen, another learned potential relaxed 64 distortions of the best so far, and r²SCAN relaxed 3 of the new forms that it gave. The lattice is the clean stack's. Every formation energy includes r²SCAN's step to a 4×4×1 mesh, which is −0.02 eV. The oxide's band edges are its bulk's in the same functional, lined up by the potential at its inner atoms. A glass's lie in the tails of its bands. The cell is neutral, so any charge on the defect comes from the electrodes, whose Fermi level sets it. Every value is for this cell's 8.8 × 10¹³ defects per cm², with no correction to a lone defect. Inside the oxide that density favours smaller charges, lowers a positive defect's levels and raises a negative one's. No value has vibrations or temperature.", "known_errors": "Against 10 measured barriers for electrons, in stacks with stoichiometric interfaces, HSE06 was 1.34 eV off on average (42% of their size), mostly too low. That failed our check, as it did no better between like cases than predicting no change. Against 8 measured barriers for electrons, in stacks with oxidised interfaces, HSE06 was 0.80 eV off on average (25% of their size), mostly too low. That failed our check, as it did no better between like cases than predicting no change. A defect's shift of the barrier had the measured sign in 9 of 9 cases in HSE06, as a median over sites, though 7 of those medians were under 0.1 eV. No formation energy or size of a shift was checked. Where this model's barriers differ from a real gate's, a defect inside the oxide can take another charge there, and its energy differs by about its charge times that. In r²SCAN, doubling the cell's area (at one k-point) lowered the formation energies of charged defects inside the oxide by 0.07 to 0.21 eV in HfO₂ (four cases, averaging 3.5% of their mean size) and by 0.4 to 0.5 eV in SiO₂ (three, 23%). It moved two in amorphous Al₂O₃ by −0.1 and +0.7 eV, the second of which had rebuilt the small cell's glass, and two at an interface by up to 0.06 eV. A harder search, from other random starts, agreed within 0.02 eV in 22 of 23 sampled cases, and lowered one O vacancy in a glass by 1.4 eV (23%). Both used only PET-MAD. Further starts from another learned potential lowered 5 of 50 cases by over 0.1 eV, by a median of 0.4 eV (19%) and up to 4.8, and the method says whether this case had those. No search annealed, so a lower form can still be missed, above all in a glass.", "notes": ["In HSE06 charge 0 is only 0.06 eV higher.", "In LAK charge 0 is only 0.09 eV higher.", "In r²SCAN charge 0 is only 0.06 eV higher.", "In HSE06, LAK and r²SCAN the program warned that some Bader basins are unstable, as they can be in a metal, so those atoms' charges are less sure."], "conventions": "A formation energy exchanges atoms with O₂ molecules. Edges and peaks count from the Fermi level, and the near atoms' places from the defect, with z rising through the oxide from interface 1 to 2. The barrier runs from the Fermi level to the oxide's conduction edge, and HSE06's is for its own relaxed stack. The bands' shift fades towards a far electrode because the two are shorted. A peak is one in the density of Kohn–Sham states on the oxide's atoms near the defect, between −5 and +2.8 eV, and isn't a charge transition level. An orbital of both spins that lay wholly on those atoms would count as two states. The defect's charge state counts from the clean site, and is inferred from the count of electrons, the spin and the electrode's gain of Bader electrons, where those agree. Other charge states are given if they were found within 0.7 eV in r²SCAN, or 0.35 in HSE06. The electrode's gain is a tenth to four fifths of the charge, since the oxide's polarisation offsets part of it, and its outer layer can take part. The energy of moving this site's O atom elsewhere is the vacancy's formation energy plus that of the O in its new place, in a separate cell with r²SCAN's structure, so the two don't interact. A negative scavenging energy means that the electrode's interior would take it.", "the_site_in_the_clean_stack_in_r²SCAN": [{"atom": "O121", "bonds_angstrom": ["Al 1.78", "Al 1.84", "Al 1.97", "Al 2.12"], "bader_charge": -1.74}], "formation_energy_eV": {"HSE06": 6.5, "LAK": 6.65, "r²SCAN": 6.8}, "inferred_charge_state": {"HSE06": "not clear", "LAK": "not clear", "r²SCAN": "not clear"}, "other_charge_states_found_eV_higher": {"HSE06": {"0": 0.06}, "LAK": {"0": 0.09}, "r²SCAN": {"0": 0.06}}, "scavenging_energies_eV": {"between the electrode's inner atoms": {"HSE06": 7.21, "LAK": 7.38, "r²SCAN": 7.11}}, "agreement_of_the_functionals": {"formation_energy": "the same sign in all, with a spread of 0.30 eV, or 5% of its mean size"}, "relaxed_structure": {"HSE06": {"bonds_angstrom": {"Al198": {"O138": 1.78, "O94": 1.83, "O147": 1.85}, "Al187": {"O152": 1.83, "O191": 1.91, "O174": 1.95, "O225": 1.96, "O223": 2.07}, "Al114": {"O169": 1.84, "O168": 1.86, "O94": 1.92, "O174": 1.96, "O209": 2.03}, "Al110": {"O82": 1.83, "O180": 1.83, "O203": 1.86, "O209": 1.97, "O225": 2.03}}, "distances_across_the_vacancy_angstrom": {"Al198–Al114": {"now": 2.55, "clean": 2.67}, "Al187–Al114": {"now": 2.76, "clean": 2.71}, "Al187–Al110": {"now": 3.05, "clean": 3.07}, "Al198–Al110": {"now": 3.04, "clean": 3.11}, "Al114–Al110": {"clean": 3.14}, "Al198–Al187": {"now": 3.24, "clean": 3.52}}, "new_bonds_between_host_atoms_angstrom": {"Al187–O191": 1.91}, "broken_bonds_angstrom": {"Al108–O191": 2.9, "O152–Al153": 2.6}, "largest_move_of_a_host_atom_angstrom": {"within 5 Å": 0.81, "beyond": 0.23}, "near_atoms_angstrom": {"Al198": [-0.92, 1.15, 0.41], "Al187": [1.06, -0.88, -1.16], "Al114": [1.45, 0.58, 1.16], "Al110": [-0.73, -1.8, 1.13], "O191": [-0.54, -0.81, -2.19], "O209": [0.94, 1.99], "O94": [0.04, 1.66, 1.87], "O225": [0.69, -2.5, -0.14], "O174": [2.53, -0.67, 0.11], "O180": [-1.62, -0.54, 2.13], "O147": [-0.57, 2.62, -0.65], "O223": [1.45, 0.84, -2.26], "Al204": [1.08, 2.3, -1.25], "O168": [2.1, 1.99, 0.14], "O138": [-2.7, 1.06, 0.49], "O203": [-1.96, -2.35, -0.14], "Al93": [2.18, -2.36, 1.01], "O152": [1.82, -1.88, -2.49], "O169": [2.8, 0.65, 2.4], "O82": [-1.33, 2.0]}}, "r²SCAN": {"bonds_angstrom": {"Al198": {"O138": 1.78, "O94": 1.83, "O147": 1.85}, "Al187": {"O152": 1.83, "O191": 1.91, "O174": 1.94, "O225": 1.96, "O223": 2.08}, "Al114": {"O169": 1.84, "O168": 1.86, "O94": 1.91, "O174": 1.96, "O209": 2.03}, "Al110": {"O180": 1.83, "O82": 1.83, "O203": 1.86, "O209": 1.97, "O225": 2.03}}, "distances_across_the_vacancy_angstrom": {"Al198–Al114": {"now": 2.55, "clean": 2.67}, "Al187–Al114": {"now": 2.76, "clean": 2.72}, "Al187–Al110": {"now": 3.05, "clean": 3.07}, "Al198–Al110": {"now": 3.03, "clean": 3.1}, "Al114–Al110": {"now": 3.22, "clean": 3.13}, "Al198–Al187": {"clean": 3.52}}, "new_bonds_between_host_atoms_angstrom": {"Al187–O191": 1.91}, "broken_bonds_angstrom": {"Al108–O191": 2.89, "O152–Al153": 2.63}, "largest_move_of_a_host_atom_angstrom": {"within 5 Å": 0.81, "beyond": 0.23}}}, "other_minima_without_the_electronic_search": {"HSE06": [{"eV_higher": 0.06}], "r²SCAN": [{"eV_higher": 0.06}, {"eV_higher": 0.53}, {"eV_higher": 0.82}]}, "electrons": {"HSE06": {"those_edges_as_the_layer_of_defects_shifts_them_eV": {"valence": -3.92, "conduction": 1.51}, "peaks_that_it_adds_in_that_gap": [{"eV": -1.79, "state": "filled", "states_on_the_near_atoms": 1.7, "mostly_on": ["Al198", "Al187", "Al114"]}], "bader_electrons_gained_by_the_electrode": -0.22, "bader_charges": {"Al198": 1.26, "Al187": 2.49, "Al114": 2.51, "Al110": 2.56}, "their_changes_from_the_clean_stack": {"Al198": -1.32, "Al187": -0.09, "Al114": -0.07, "Al110": -0.03}, "spin_on_the_near_atoms_muB": 0.0, "shift_of_the_oxide's_bands_eV_by_distance_from_that_interface": {"4 Å": 0.07, "7 Å": 0.12, "10 Å": 0.1, "12 Å": 0.07, "15 Å": 0.04}}, "LAK": {"those_edges_as_the_layer_of_defects_shifts_them_eV": {"valence": -3.18, "conduction": 1.3}, "peaks_that_it_adds_in_that_gap": [{"eV": -1.59, "state": "filled", "states_on_the_near_atoms": 1.7, "mostly_on": ["Al198", "Al187", "Al114"]}], "bader_electrons_gained_by_the_electrode": -0.24, "bader_charges": {"Al198": 1.18, "Al187": 2.52, "Al114": 2.53, "Al110": 2.57}, "their_changes_from_the_clean_stack": {"Al198": -1.41, "Al187": -0.07, "Al114": -0.06, "Al110": -0.03}, "spin_on_the_near_atoms_muB": 0.0, "shift_of_the_oxide's_bands_eV_by_distance_from_that_interface": {"4 Å": 0.08, "7 Å": 0.13, "10 Å": 0.11, "12 Å": 0.08, "15 Å": 0.04}}, "r²SCAN": {"those_edges_as_the_layer_of_defects_shifts_them_eV": {"valence": -3.13, "conduction": 1.25}, "peaks_that_it_adds_in_that_gap": [{"eV": -1.45, "state": "filled", "states_on_the_near_atoms": 1.7, "mostly_on": ["Al198", "Al187", "Al114"]}], "bader_electrons_gained_by_the_electrode": -0.25, "bader_charges": {"Al198": 1.23, "Al187": 2.5, "Al114": 2.52, "Al110": 2.56}, "their_changes_from_the_clean_stack": {"Al198": -1.35, "Al187": -0.08, "Al114": -0.07, "Al110": -0.04}, "spin_on_the_near_atoms_muB": 0.0, "shift_of_the_oxide's_bands_eV_by_distance_from_that_interface": {"4 Å": 0.08, "7 Å": 0.13, "10 Å": 0.11, "12 Å": 0.08, "15 Å": 0.04}}}, "run_times": ["search of the defect's forms with the learned potential PET-MAD, 3 runs (244 to 246 atoms): 268 to 319 s each on 16 vCPUs (AMD EPYC, Intel Xeon).", "relaxation with r²SCAN, 15 runs (245 to 246 atoms): 70 to 764 s each on 16 vCPUs (AMD EPYC, AMD EPYC 9755, Intel Xeon, Intel Xeon 6975P-C, Intel Xeon Platinum 8488C).", "single point with r²SCAN, 6 runs (244 to 246 atoms): 233 to 1,495 s each on 32 vCPUs (AMD EPYC, AMD EPYC 9755, Intel Xeon).", "relaxation with r²SCAN, 9 runs (244 atoms): 234 to 804 s each on 32 vCPUs (AMD EPYC, AMD EPYC 9755, Intel Xeon).", "relaxations with a learned potential, and not DFT, 3 runs (244 to 246 atoms): 9 to 14 s each on one shared H100.", "single point with r²SCAN, 3 runs (244 to 246 atoms): 13 to 14 s each on one H100.", "single point with HSE06 (245 atoms): 130 s on one H200.", "relaxation with HSE06, 5 runs (244 to 245 atoms): 26 to 70 s each on one H100.", "single point with HSE06, 5 runs (244 to 246 atoms): 126 to 156 s each on one H100.", "single point with LAK (245 atoms): 641 s on 32 vCPUs (AMD EPYC).", "single point with LAK, 4 runs (244 to 246 atoms): 44 to 50 s each on one H100.", "survey of an interstitial's places with the learned potential PET-MAD, 2 runs (246 atoms): 132 to 157 s each on 16 vCPUs (AMD EPYC).", "single point with PBEsol (245 atoms): 184 s on 32 vCPUs (AMD EPYC).", "single point with PBEsol, 2 runs (246 atoms): 23 s each on one H100.", "relaxation with r²SCAN (245 atoms): 15 s on one H100."]}